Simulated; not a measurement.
{"series": "Loss of vinyl from M(vinyl)Cl2 as a radical, in the gas", "what_changes": "the central atom, M", "about": "These values are gathered from the members' own records, and the series may have further members that aren't given here. A pair of members is compared in the methods that have both. The methods disagree on it if two put it in opposite orders, each by more than any stated margin, and it's otherwise too close to tell if one is within that margin. Signs are counted likewise. A percentage is null where the mean size is within the margin. Agreement between methods doesn't show that they're right.", "quantities": [{"quantity": "the reaction's enthalpy at 298 K, in kJ/mol", "methods_and_checks": [{"for": ["Sc(vinyl)Cl2", "Y(vinyl)Cl2", "La(vinyl)Cl2"], "about": "Single points, in Gaussian bases, on PBE0-D3(BJ) structures, with shared vibrational and spin–orbit terms. CCSD(T) is in a triple-zeta basis, with MP2's correction to quadruple zeta. A member may never have been made. The check that follows covers only the members that are marked as within it. On 30 measured transition metals' bond enthalpies (nearly all to F, Cl or methyl, and none of them to Zr or Hf), ωB97M-V is off by a mean of 18 kJ/mol (4.8%), and passes the marks that were set beforehand."}, {"for": ["B(vinyl)Cl2", "Al(vinyl)Cl2", "Ga(vinyl)Cl2", "In(vinyl)Cl2", "P(vinyl)Cl2", "As(vinyl)Cl2", "Sb(vinyl)Cl2", "Bi(vinyl)Cl2"], "about": "Single points, in Gaussian bases, on PBE0-D3(BJ) structures, with shared vibrational and spin–orbit terms. CCSD(T) is in a triple-zeta basis, with MP2's correction to quadruple zeta. A member may never have been made. The check that follows covers only the members that are marked as within it. On 36 measured main-group bond enthalpies (nearly all to H, halogens or alkyls, and none of them to Ga or In), ωB97M-V is off by a mean of 10 kJ/mol (3.1%), and passes the marks that were set beforehand."}], "members": [{"member": "Sc(vinyl)Cl2", "ωB97M-V": 335.8, "PBE0-D3(BJ)": 329.2, "r²SCAN-D4": 325.6, "ωB97M(2)": 343.2, "CCSD(T)": 351.2}, {"member": "Y(vinyl)Cl2", "ωB97M-V": 349.1, "PBE0-D3(BJ)": 330.4, "r²SCAN-D4": 323.7, "ωB97M(2)": 339.5, "CCSD(T)": 343.6}, {"member": "La(vinyl)Cl2", "ωB97M-V": 348.4, "PBE0-D3(BJ)": 327.7, "r²SCAN-D4": 317.0, "ωB97M(2)": 339.4, "CCSD(T)": 335.0}, {"member": "B(vinyl)Cl2", "ωB97M-V": 493.4, "PBE0-D3(BJ)": 473.8, "r²SCAN-D4": 451.3, "ωB97M(2)": 493.4, "CCSD(T)": 482.8}, {"member": "Al(vinyl)Cl2", "ωB97M-V": 390.9, "PBE0-D3(BJ)": 367.1, "r²SCAN-D4": 353.8, "ωB97M(2)": 387.8, "CCSD(T)": 383.7}, {"member": "Ga(vinyl)Cl2", "ωB97M-V": 346.3, "PBE0-D3(BJ)": 335.1, "r²SCAN-D4": 321.1, "ωB97M(2)": 354.3, "CCSD(T)": 353.5}, {"member": "In(vinyl)Cl2", "ωB97M-V": 294.1, "PBE0-D3(BJ)": 278.8, "r²SCAN-D4": 262.9, "ωB97M(2)": 297.6, "CCSD(T)": 292.9}, {"member": "P(vinyl)Cl2", "ωB97M-V": 331.7, "PBE0-D3(BJ)": 318.9, "r²SCAN-D4": 300.6, "ωB97M(2)": 335.9, "CCSD(T)": 326.8}, {"member": "As(vinyl)Cl2", "ωB97M-V": 291.9, "PBE0-D3(BJ)": 286.6, "r²SCAN-D4": 270.5, "ωB97M(2)": 301.9, "CCSD(T)": 294.3}, {"member": "Sb(vinyl)Cl2", "ωB97M-V": 274.0, "PBE0-D3(BJ)": 268.7, "r²SCAN-D4": 253.2, "ωB97M(2)": 283.0, "CCSD(T)": 276.9}, {"member": "Bi(vinyl)Cl2", "ωB97M-V": 232.6, "PBE0-D3(BJ)": 230.4, "r²SCAN-D4": 216.0, "ωB97M(2)": 241.4, "CCSD(T)": 238.2}], "agreement": {"margin": 4.0, "all methods": {"on_each_member's_sign": {"agree": 11, "disagree": 0}, "on_each_pair's_order": {"agree": 46, "disagree": 3, "too_close_to_tell": 6}}, "PBE0-D3(BJ) against ωB97M-V": {"on_each_member's_sign": {"agree": 11, "disagree": 0}, "on_each_pair's_order": {"agree": 49, "disagree": 0, "too_close_to_tell": 6}, "mean_difference": -12.9, "mean_absolute_difference_as_percent_of_the_mean_size": 3.8, "mean_absolute_difference_in_changes_between_members_as_percent_of_their_mean_size": 11.7}, "r²SCAN-D4 against ωB97M-V": {"on_each_member's_sign": {"agree": 11, "disagree": 0}, "on_each_pair's_order": {"agree": 48, "disagree": 2, "too_close_to_tell": 5}, "mean_difference": -26.6, "mean_absolute_difference_as_percent_of_the_mean_size": 7.9, "mean_absolute_difference_in_changes_between_members_as_percent_of_their_mean_size": 14.5}, "ωB97M(2) against ωB97M-V": {"on_each_member's_sign": {"agree": 11, "disagree": 0}, "on_each_pair's_order": {"agree": 47, "disagree": 0, "too_close_to_tell": 8}, "mean_difference": 2.65, "mean_absolute_difference_as_percent_of_the_mean_size": 2.0, "mean_absolute_difference_in_changes_between_members_as_percent_of_their_mean_size": 10.9}, "CCSD(T) against ωB97M-V": {"on_each_member's_sign": {"agree": 11, "disagree": 0}, "on_each_pair's_order": {"agree": 48, "disagree": 2, "too_close_to_tell": 5}, "mean_difference": -0.845, "mean_absolute_difference_as_percent_of_the_mean_size": 2.1, "mean_absolute_difference_in_changes_between_members_as_percent_of_their_mean_size": 13.4}}}, {"quantity": "the length of the bond that breaks, in Å", "methods_and_checks": ["Relaxed in PBE0-D3(BJ), in the DFT code. On 33 measured gas-phase bond lengths, PBE0-D3(BJ) is off by a mean of 0.009 Å (0.5%), and passes the marks that were set beforehand."], "members": [{"member": "Sc(vinyl)Cl2", "PBE0-D3(BJ)": 2.097}, {"member": "Y(vinyl)Cl2", "PBE0-D3(BJ)": 2.265}, {"member": "La(vinyl)Cl2", "PBE0-D3(BJ)": 2.401}, {"member": "B(vinyl)Cl2", "PBE0-D3(BJ)": 1.536}, {"member": "Al(vinyl)Cl2", "PBE0-D3(BJ)": 1.916}, {"member": "Ga(vinyl)Cl2", "PBE0-D3(BJ)": 1.915}, {"member": "In(vinyl)Cl2", "PBE0-D3(BJ)": 2.108}, {"member": "P(vinyl)Cl2", "PBE0-D3(BJ)": 1.803}, {"member": "As(vinyl)Cl2", "PBE0-D3(BJ)": 1.927}, {"member": "Sb(vinyl)Cl2", "PBE0-D3(BJ)": 2.118}, {"member": "Bi(vinyl)Cl2", "PBE0-D3(BJ)": 2.219}]}]}